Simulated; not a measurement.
{"formula": "C12H16Cl2N2O", "space_group": "P-1", "property": "spin–orbit splittings at the band edges", "method": {"name": "r²SCAN with spin–orbit coupling", "program": "dft", "known_error": "In our tests on 11 semiconductors with no atom heavier than tellurium, r²SCAN's split-off energies were typically 5% under the measured ones (in Carrier and Wei, arXiv:cond-mat/0403409), while its gaps are usually too narrow, and its spin splittings have had only one test against measurement (Sakano et al., arXiv:1205.3005)."}, "notes": ["The bands, and so the gap, were made self-consistent with spin–orbit coupling, with no atom moved.", "The crystal has an inversion, which with time reversal keeps every level twofold, so no band's spins are split.", "Coordinates of k are in the reciprocal axes of the conventional cell.", "The remaining notes are on the crystal's structure and ground state.", "In a crystal of molecules, the gap in r²SCAN+rVV10 was typically 35 to 45% narrower than by G₀W₀ in our tests."], "structure": {"cell": {"a": 7.243, "b": 7.846, "c": 12.697, "alpha": 78.85, "beta": 73.88, "gamma": 68.7}, "sites": [["C", "2i", 0.0713, 0.2639, 0.4967], ["C", "2i", 0.1017, 0.2526, 0.6799], ["C", "2i", 0.1044, 0.7834, 0.462], ["C", "2i", 0.1449, 0.8262, 0.1652], ["C", "2i", 0.1682, 0.9968, 0.1261], ["C", "2i", 0.1742, 0.8127, 0.35], ["C", "2i", 0.1786, 0.2811, 0.5677], ["C", "2i", 0.1881, 0.4993, 0.1356], ["C", "2i", 0.1991, 0.688, 0.0967], ["C", "2i", 0.2492, 0.0296, 0.0153], ["C", "2i", 0.2791, 0.7322, 0.9863], ["C", "2i", 0.3743, 0.3206, 0.5271], ["H", "2i", 0.0304, 0.5005, 0.1603], ["H", "2i", 0.1281, 0.2839, 0.4083], ["H", "2i", 0.1198, 0.1014, 0.1818], ["H", "2i", 0.1763, 0.2631, 0.7405], ["H", "2i", 0.1853, 0.7956, 0.5186], ["H", "2i", 0.2285, 0.6394, 0.7356], ["H", "2i", 0.2603, 0.4389, 0.2053], ["H", "2i", 0.2668, 0.4123, 0.0686], ["H", "2i", 0.2815, 0.815, 0.695], ["H", "2i", 0.2742, 0.1575, 0.975], ["H", "2i", 0.3097, 0.8498, 0.3109], ["H", "2i", 0.3281, 0.6346, 0.9255], ["H", "2i", 0.3721, 0.9175, 0.8649], ["H", "2i", 0.3835, 0.3969, 0.4455], ["H", "2i", 0.3952, 0.395, 0.5848], ["H", "2i", 0.4988, 0.1895, 0.5202], ["O", "2i", 0.1768, 0.7622, 0.6978], ["N", "2i", 0.0706, 0.7921, 0.2819], ["N", "2i", 0.302, 0.8966, 0.9499], ["Cl", "2i", 0.362, 0.3822, 0.8301], ["Cl", "2i", 0.4831, 0.0895, 0.2871]], "relaxed_in": "r²SCAN+rVV10", "starting_structure": "a measured one from the Crystallography Open Database"}, "values": {"r²SCAN_gap_without_the_coupling_eV": 2.47, "r²SCAN_gap_with_the_coupling_eV": 2.46, "valence_top_at": "zone-boundary point k = (0.5, 0.5, 0.5)", "conduction_bottom_at": "zone-boundary point k = (0.5, 0.5, 0.5)", "valence_spin_splitting_meV": 0, "valence_spin_splitting_coefficient_α_eV_Å": 0, "conduction_spin_splitting_meV": 0, "conduction_spin_splitting_coefficient_α_eV_Å": 0}, "ground_state": {"method": "r²SCAN+rVV10", "program": "dft", "energy_above_hull_meV_per_atom": 188, "magnetic_order": "none"}, "notes_on_the_results": {"notes": ["Without the coupling, neither edge is a threefold level that lies clear of the other bands, so no split-off energy is given."]}, "run_times": {"this_property": ["r²SCAN single point, 2 runs (66 atoms): 15 s (18 k-points) and 27 s (75 k-points) on 16 vCPUs (Intel Xeon).", "r²SCAN single point with band energies, 3 runs (66 atoms, 18 k-points): from 14 s (bands at 15 k-points) to 42 s (bands at 96 k-points) on 16 vCPUs (Intel Xeon), summing to 76 s.", "r²SCAN+SOC single point with band energies (66 atoms, 18 k-points, with a search for the band edges over many further k-points): 30 s on 16 vCPUs (Intel Xeon).", "Together these used 39 vCPU-minutes."]}}